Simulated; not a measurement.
{"formula": "Nb3TeS", "space_group": "P2_1/m", "property": "relaxed structure and formation energy", "method": {"name": "r²SCAN", "program": "dft", "known_error": "On compounds other than oxides and halides in our tests, it missed measured formation enthalpies by 0.06 eV per atom and volumes by 1.6% on average. Its competing phases and elements may have used any of our builds. Put on one zero, their energies agreed within 0.13 meV per atom in nine of ten, but about one magnetic run in fifty ended in another state."}, "notes": ["The values with spin–orbit coupling rest on a further run, with no atom moved. All the others leave it out.", "The hull is built from a list of measured and predicted phases of these elements, in the same method. Most of those were relaxed by a learned potential and then loosely by DFT, which in a few left the potential's cell as it was.", "In our tests the cohesive energies of 22 transition metals missed by 0.4 eV per atom on average, and a compound carries its elements' errors in proportion.", "The states at the Fermi level are averaged over about 0.1 eV.", "A label such as Nb1 counts that element's sites, in the structure's order.", "The formation energy is relative to bcc Nb, trigonal Te and orthorhombic S₈.", "Our list of phases has no other structure of this formula, so none was compared."], "structure": {"cell": {"a": 5.79, "b": 4.707, "c": 7.63, "beta": 103.04}, "sites": [["Nb", "2e", 0.1012, 0.25, 0.0962], ["Nb", "2e", 0.6102, 0.25, 0.7346], ["Nb", "2e", 0.6228, 0.25, 0.1004], ["Te", "2e", 0.0983, 0.25, 0.7265], ["S", "2e", 0.438, 0.25, 0.3683]], "relaxed_in": "r²SCAN", "before_relaxation": {"source": "a calculated one from the Alexandria database", "space_group": "P2_1/m", "cell": {"a": 5.821, "b": 4.726, "c": 7.659, "beta": 102.98}, "sites": [["Nb", "2e", 0.1009, 0.25, 0.0955], ["Nb", "2e", 0.6075, 0.25, 0.7372], ["Nb", "2e", 0.6243, 0.25, 0.1015], ["Te", "2e", 0.0955, 0.25, 0.7247], ["S", "2e", 0.4347, 0.25, 0.3686]]}}, "values": {"formation_energy_eV_per_atom": -0.594, "energy_above_hull_meV_per_atom": 90, "cohesive_energy_eV_per_atom": 5.5, "band_gap_eV": 0.0, "states_at_fermi_level_per_eV_per_atom": 0.57, "unenhanced_sommerfeld_coefficient_mJ_per_K2_per_mol_of_atoms": 1.35, "density_g_per_cm3": 7.19, "volume_Å3_per_atom": 20.26, "magnetic_order": "none", "formation_energy_with_spin_orbit_eV_per_atom": -0.591, "band_gap_with_spin_orbit_eV": 0.0, "states_at_fermi_level_with_spin_orbit_per_eV_per_atom": 0.57, "dimensions_of_bonding": 3, "is_polar": false, "nearest_neighbours_Å": {"Nb–S": 2.48, "Nb–Te": 2.82}, "neighbours": {"Nb1": "1 S at 2.51 Å, 9 Nb (6 at 2.78 to 3.01 and 3 at 3.38 to 3.49 Å) and 3 Te (1 at 2.82 and 2 at 3.07 Å)", "Nb2": "3 S (2 at 2.48 and 1 at 2.75 Å), 6 Nb at 2.78 to 3.49 Å and 2 Te at 2.84 and 2.95 Å", "Nb3": "1 S at 2.51 Å, 9 Nb at 2.78 to 3.38 Å and 2 Te at 2.99 Å [1 more Te at 3.67 Å]", "Te": "7 Nb at 2.82 to 3.07 Å", "S": "5 Nb (2 at 2.48, 2 at 2.51 and 1 at 2.75 Å)"}, "lowest_mixture_of_other_formulas": [{"formula": "Nb14S5", "space_group": "Pnma", "share_of_atoms": 0.451, "formation_energy_eV_per_atom": -0.649, "structure_is_from": "the Materials Project"}, {"formula": "Nb9Te8", "space_group": "P1", "share_of_atoms": 0.321, "formation_energy_eV_per_atom": -0.487, "structure_is_by_analogy": true}, {"formula": "Nb6Te3S5", "space_group": "P-6", "share_of_atoms": 0.228, "formation_energy_eV_per_atom": -1.031, "structure_is_from": "our own calculations"}], "energy_above_that_mixture_meV_per_atom": 90}, "notes_on_the_results": {"notes": ["DFT reaches this structure both by itself and after a learned potential has taken the relaxation's first steps. No distortion of lower symmetry was looked for, except any that an order of spins or orbitals brings, so the crystal may be unstable against one.", "Through its 3 Te and 1 S, Nb1 shares edges with 5 Nb, and corners with 12 Nb (Nb–S/Te–Nb 71 to 151°). Through its 2 Te and 3 S, Nb2 shares edges with 6 Nb, and corners with 12 Nb (Nb–Te/S–Nb 76 to 178°). Through its 2 Te and 1 S, Nb3 shares edges with 3 Nb, and corners with 10 Nb (Nb–S/Te–Nb 71 to 135°).", "No lower state came from starting with parallel spins."]}, "run_times": {"relaxation_and_ground_state": ["The learned potential PET-MAD, first guess at the structure, which DFT may not use (10 atoms): 11 s on 4 vCPUs (Intel Xeon).", "r²SCAN single point, 3 runs (10 atoms): from 16 s (160 k-points, light settings) to 27 s (48 k-points, spin-polarised) on 4 vCPUs (Intel Xeon), summing to 62 s.", "r²SCAN single point, 3 runs (10 atoms): from 5 s to 21 s (both of those: 160 k-points, spin-polarised, light settings) on 16 vCPUs, summing to 40 s.", "r²SCAN relaxation, 2 runs (10 atoms): 6 s (72 k-points, 6 steps) and 21 s (200 k-points, 10 steps) on 16 vCPUs (Intel Xeon).", "r²SCAN single point with band energies (10 atoms, 240 k-points, bands at 324 k-points): 11 s on 16 vCPUs (AMD EPYC).", "r²SCAN single point with density of states (10 atoms, 90 k-points, 720-point k-mesh for the density of states): 8 s on 16 vCPUs (Intel Xeon).", "r²SCAN+SOC single point with density of states (10 atoms, 90 k-points, 720-point k-mesh for the density of states): 21 s on 16 vCPUs (AMD EPYC).", "Together these used 33 vCPU-minutes."]}}